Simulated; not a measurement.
{"subject": "A step of wet etching: the Si–C bond of Si(OSiH₃)(OH)₂–CH₃, attacked in water by water, with 3 further water molecules", "context": "The cluster is a free molecule that stands for one site of a low-k organosilicate, with no lattice to hold it. The etchant is met in rinses and every aqueous bath. Clusters and etchants are crossed systematically, so this needn't be a workable etch, and one step's rate isn't a film's etch rate.", "cluster_smiles": "O[Si:1](O)(O[SiH3])[CH3:2]", "etchant_smiles": "[OH2:3]", "numbered_atoms": "1 is the centre, 2 leaves it, and 3 or an atom like it attacks. Protons on N, O, S and halogens are free to move, so the names are of the starting forms.", "total_charge": 0, "method": {"search": "A learned potential (OrbMol-v2), with a correction for the solvent that we fitted to DFT, searched at random for the complexes, intermediates and saddles, with protons passing directly or by way of the other molecules. It kept only paths on which the named etchant breaks the named bond, though a water may bind the centre too, and which leave the cluster's other bonds whole. So an attack by another of the molecules, on another bond or on a capping group may be faster. Most of that search ran on a quicker network that we taught to copy the potential, which then refined the lowest. All structures are closed shells, so no path by way of radicals, or of the solid's own electrons and holes, was searched.", "structures_and_vibrations": "B3LYP-D4 in PySCF, in a C-PCM continuum of water with SMD's radii (but at least 2 Å for metals), then converged the lowest candidates, followed each saddle downhill to both its ends by relaxations in short steps, and gave the vibrations, by differences of its forces. Its basis is def2-SVP on H to F, and def2-TZVP on heavier atoms without the main groups' f functions, with diffuse functions on N, chalcogens and halogens. Every structure, vibration and energy here is from DFT or beyond. ", "energies": "Final energies are single points by PySCF, in the def2-TZVPD basis with density fitting, in SMD's continuum of water at 25 °C, with SMD18's radii for Br and I and at least 2 Å for each metal. Elements past Kr have def2's scalar-relativistic core potentials, and there is no other relativity, no spin–orbit coupling and no counterpoise correction. The second continuum is C-PCM, with 1.2 times the van der Waals radii (1.32 Å for H, and at least 2.4 Å for metals) and no surface tensions. The values in a vacuum are on the same structures. There most ions with two or more negative charges don't bind their last electrons, which only the basis holds in. CCSD(T) is a composite estimate of its basis limit in a vacuum, with ωB97M-V's solvation energy added: Hartree–Fock in quadruple zeta, MP2's correlation extrapolated from triple and quadruple zeta (both by PySCF), and Psi4's DLPNO-CCSD(T) less its local MP2 in triple zeta, with its normal cut-offs, but for a tight one on pairs and looser ones on triples. The bases are jun-cc-pV(n+d)Z for H, B to F and Al to Cl, cc-pwCVnZ for the d block, and aug-cc-pwCVnZ less its highest diffuse shell for the heavier p block, with core potentials from Cu on. The d block's outer cores and the heavier p block's d shells are correlated, and other cores are frozen. On 14 small reactions of ours, the local approximation was 0.014 eV (0.6% of their mean size) from canonical CCSD(T) on average, and at most 0.04 eV (3%), and bound every complex a little too weakly.", "charges_and_bond_orders": "Charges, Wiberg's bond orders (both in intrinsic atomic orbitals) and frontier levels are ωB97M-V's in SMD. Atoms are numbered by their lines in that point's own structure, and angles are in degrees.", "free_energies": "A free energy adds to each method's energy the zero-point and thermal terms of a rigid rotor and harmonic oscillator, with Grimme's free-rotor entropy for soft modes, at 1 mol/L. Each state is the lowest arrangement that was found for it, with no symmetry number or entropy of conformers, so values are for one bond. Changes of conformer and of hydrogen bonds, the moves of protons away from an intermediate's centre or within the reactants' and products' complexes, and a metal's uptake of water are all taken to be fast.", "barriers_and_rates": "The barrier is the largest rise in free energy along the path, from the separate reactants, their complex, or any intermediate that is reached before that rise's top. B3LYP-D4, with estimated thermal terms, judges which minima off the path are so reached. But where such a minimum seemed deep enough to raise the barrier, and its way in lay within about 30 kJ/mol of that top, ωB97M-V at 25 °C settles it for all methods. Every method's barrier is along the path that is lowest by ωB97M-V, which needn't be its own lowest. Rates are Eyring's, with no tunnelling or recrossing. The continuum is that of pure water at 25 °C at every temperature, which is a rough stand-in for a hot or concentrated bath, and its own entropy is counted in the energy. Bringing molecules together costs a gas's entropy here, so a barrier from the separate reactants probably grows too fast with temperature, by roughly 15 kJ/mol in 100 K, and these rates give no reliable activation energy."}, "known_errors": "These calculations missed their check against measurements, in every method. On 31 measured rates of molecules in water, ωB97M-V's barriers are 13 kJ/mol (17%) off on average, which is over a hundredfold in rate. It orders 49 of 53 clearly different pairs of molecules' rates rightly, but its differences are about as far off as the measured ones are large. Against 19 etch rates of Si, Ge and their compounds, each taken as one site's barrier, it's 27 kJ/mol (30%) off, and orders only 16 of 21 clear pairs rightly, so it doesn't predict selectivities. Its 22 activation energies are 30 kJ/mol (51%) too low on average. No molecule tested an oxidation, fluoride's attack on Si, or any bond of Si or Ge but Si–O, and nothing tested HfO₂, ZrO₂, a low-k film or any III–V compound but AlN. In our own tests, three new searches in place of the one, with an earlier and less thorough way of following them up, moved 102 barriers by 4 kJ/mol (6%) on average, 13 of them by over 10, and by at most 26. Converging and vibrating the structures again in a triple-zeta basis on every atom moved 21 smaller cases' barriers by 1.2 kJ/mol (1.4%) on average, and by at most 4. The forces leave out the grid's response. Adding it, on a finer grid, moved 34 structures' free energies by 0.3 kJ/mol on average (0.4% of a typical barrier), and by at most 3.", "separate_reactants": {"about": "The zero of every level is the cluster alone at 1 mol/L, and the etchant together with its waters at 13.8 mol/L, which is pure water's 55.3 shared among such clusters, each in the continuum.", "cluster": {"centre": "Si2", "centre's_charge": 1.86, "centre's_neighbours": [{"atoms": "Si2–C1", "group": "CH₃, which leaves", "length_ang": 1.839, "bond_order": 0.8, "charge": -0.94}, {"atoms": "Si2–O3", "group": "OH", "length_ang": 1.648, "bond_order": 0.75, "charge": -0.91, "hydrogen_bonds_accepted": 0, "angle_from_the_leaving_atom": 107}, {"atoms": "Si2–O4", "group": "OH", "length_ang": 1.653, "bond_order": 0.74, "charge": -0.92, "hydrogen_bonds_accepted": 0, "angle_from_the_leaving_atom": 114}, {"atoms": "Si2–O5", "group": "O(Si)", "length_ang": 1.635, "bond_order": 0.72, "charge": -1.02, "hydrogen_bonds_accepted": 0, "angle_from_the_leaving_atom": 112}], "highest_filled_eV": -10.98, "lowest_empty_eV": 0.73}, "etchant_with_its_waters": {"molecules": "4 H₂O", "highest_filled_eV": -11.552}}, "mechanism": "associative: the centre takes a new group, and the bond breaks afterwards", "lowest_path_found": [{"point": "the reactants' complex", "molecules": "Si₂CH₈O₃ + 4 H₂O", "free_energy_at_25_C_kJ_per_mol": {"ωB97M-V": 13.3, "PBE0-D3(BJ)": 8.8, "r²SCAN-D4": 7.5, "LC-ωPBE-D3(BJ)": 13.6, "CCSD(T)": 16.4, "ωB97M-V in C-PCM": 12.3}, "energy_without_thermal_terms_by_ωB97M-V_kJ_per_mol": -38.8, "centre": "Si2", "centre's_charge": 1.84, "centre's_neighbours": [{"atoms": "Si2–C6", "group": "CH₃, which leaves", "length_ang": 1.842, "bond_order": 0.8, "charge": -0.94}, {"atoms": "Si2–O1", "group": "OH", "length_ang": 1.653, "bond_order": 0.73, "charge": -0.91, "hydrogen_bonds_accepted": 1, "angle_from_the_leaving_atom": 112}, {"atoms": "Si2–O3", "group": "OH", "length_ang": 1.641, "bond_order": 0.78, "charge": -0.94, "hydrogen_bonds_accepted": 0, "angle_from_the_leaving_atom": 109}, {"atoms": "Si2–O4", "group": "O(Si)", "length_ang": 1.642, "bond_order": 0.71, "charge": -1.02, "hydrogen_bonds_accepted": 0, "angle_from_the_leaving_atom": 109}]}, {"point": "saddle 1", "what": "Between the two ends of its descents, Si2–O8 forms, H21 moves from O8 to O9 and H24 moves from O9 to O7.", "unstable_mode_per_cm": "741i", "that_mode_mostly_changes": ["O9–H24", "O7–H24"], "free_energy_at_25_C_kJ_per_mol": {"ωB97M-V": 104.2, "PBE0-D3(BJ)": 96.1, "r²SCAN-D4": 86.0, "LC-ωPBE-D3(BJ)": 102.0, "CCSD(T)": 115.5, "ωB97M-V in C-PCM": 110.1}, "energy_without_thermal_terms_by_ωB97M-V_kJ_per_mol": 47.3, "note": "By ωB97M-V, with the thermal terms, it lies under a neighbouring minimum, and so is no barrier from that side.", "centre": "Si2", "centre's_charge": 1.76, "centre's_neighbours": [{"atoms": "Si2–C6", "group": "CH₃, which leaves", "length_ang": 1.88, "bond_order": 0.77, "charge": -0.91}, {"atoms": "Si2–O1", "group": "OH", "length_ang": 1.712, "bond_order": 0.65, "charge": -0.87, "hydrogen_bonds_accepted": 1, "angle_from_the_leaving_atom": 120}, {"atoms": "Si2–O3", "group": "OH", "length_ang": 1.716, "bond_order": 0.65, "charge": -0.87, "hydrogen_bonds_accepted": 1, "angle_from_the_leaving_atom": 123}, {"atoms": "Si2–O4", "group": "O(Si)", "length_ang": 1.779, "bond_order": 0.53, "charge": -1.05, "hydrogen_bonds_accepted": 0, "angle_from_the_leaving_atom": 93}, {"atoms": "Si2–O8", "group": "OH", "length_ang": 1.84, "bond_order": 0.49, "charge": -0.87, "hydrogen_bonds_accepted": 1, "angle_from_the_leaving_atom": 94}], "other_changing_bonds": [{"atoms": "O7–H24", "length_ang": 1.208, "bond_order": 0.42}, {"atoms": "O8–H21", "length_ang": 1.462, "bond_order": 0.24}, {"atoms": "O9–H21", "length_ang": 1.055, "bond_order": 0.61}, {"atoms": "O9–H24", "length_ang": 1.216, "bond_order": 0.42}]}, {"point": "intermediate 1", "what": "an adduct", "molecules": "Si₂CH₉O₄⁻ + H₃O⁺ + 2 H₂O", "free_energy_at_25_C_kJ_per_mol": {"ωB97M-V": 106.4, "PBE0-D3(BJ)": 100.4, "r²SCAN-D4": 91.9, "LC-ωPBE-D3(BJ)": 106.1, "CCSD(T)": 115.7, "ωB97M-V in C-PCM": 111.8}, "energy_without_thermal_terms_by_ωB97M-V_kJ_per_mol": 41.3, "centre": "Si2", "centre's_charge": 1.76, "centre's_neighbours": [{"atoms": "Si2–C6", "group": "CH₃, which leaves", "length_ang": 1.881, "bond_order": 0.77, "charge": -0.91}, {"atoms": "Si2–O1", "group": "OH", "length_ang": 1.714, "bond_order": 0.65, "charge": -0.87, "hydrogen_bonds_accepted": 1, "angle_from_the_leaving_atom": 123}, {"atoms": "Si2–O3", "group": "OH", "length_ang": 1.731, "bond_order": 0.62, "charge": -0.86, "hydrogen_bonds_accepted": 1, "angle_from_the_leaving_atom": 119}, {"atoms": "Si2–O4", "group": "O(Si)", "length_ang": 1.784, "bond_order": 0.53, "charge": -1.05, "hydrogen_bonds_accepted": 0, "angle_from_the_leaving_atom": 93}, {"atoms": "Si2–O8", "group": "OH", "length_ang": 1.809, "bond_order": 0.53, "charge": -0.9, "hydrogen_bonds_accepted": 1, "angle_from_the_leaving_atom": 95}]}, {"point": "saddle 2", "what": "Between the two ends of its descents, H20 moves from O7 to O10 and H26 moves from O10 to O1.", "unstable_mode_per_cm": "528i", "that_mode_mostly_changes": ["O1–H26", "O10–H26"], "free_energy_at_25_C_kJ_per_mol": {"ωB97M-V": 110.3, "PBE0-D3(BJ)": 104.5, "r²SCAN-D4": 95.7, "LC-ωPBE-D3(BJ)": 108.9, "CCSD(T)": 119.4, "ωB97M-V in C-PCM": 114.0}, "energy_without_thermal_terms_by_ωB97M-V_kJ_per_mol": 55.4, "centre": "Si2", "centre's_charge": 1.78, "centre's_neighbours": [{"atoms": "Si2–C6", "group": "CH₃, which leaves", "length_ang": 1.881, "bond_order": 0.78, "charge": -0.92}, {"atoms": "Si2–O1", "group": "OH", "length_ang": 1.77, "bond_order": 0.55, "charge": -0.77, "hydrogen_bonds_accepted": 1, "angle_from_the_leaving_atom": 118}, {"atoms": "Si2–O3", "group": "OH", "length_ang": 1.699, "bond_order": 0.68, "charge": -0.88, "hydrogen_bonds_accepted": 1, "angle_from_the_leaving_atom": 125}, {"atoms": "Si2–O4", "group": "O(Si)", "length_ang": 1.789, "bond_order": 0.53, "charge": -1.04, "hydrogen_bonds_accepted": 0, "angle_from_the_leaving_atom": 93}, {"atoms": "Si2–O8", "group": "OH", "length_ang": 1.772, "bond_order": 0.55, "charge": -0.9, "hydrogen_bonds_accepted": 1, "angle_from_the_leaving_atom": 96}], "other_changing_bonds": [{"atoms": "O1–H26", "length_ang": 1.225, "bond_order": 0.4}, {"atoms": "O7–H20", "length_ang": 1.576, "bond_order": 0.18}, {"atoms": "O10–H20", "length_ang": 1.025, "bond_order": 0.66}, {"atoms": "O10–H26", "length_ang": 1.194, "bond_order": 0.43}]}, {"point": "intermediate 2", "what": "an adduct", "molecules": "Si₂CH₁₀O₄ + 3 H₂O", "free_energy_at_25_C_kJ_per_mol": {"ωB97M-V": 59.2, "PBE0-D3(BJ)": 62.0, "r²SCAN-D4": 58.5, "LC-ωPBE-D3(BJ)": 61.7, "CCSD(T)": 63.3, "ωB97M-V in C-PCM": 62.1}, "energy_without_thermal_terms_by_ωB97M-V_kJ_per_mol": 12.1, "centre": "Si2", "centre's_charge": 1.79, "centre's_neighbours": [{"atoms": "Si2–C6", "group": "CH₃, which leaves", "length_ang": 1.866, "bond_order": 0.78, "charge": -0.93}, {"atoms": "Si2–O1", "group": "OH", "length_ang": 1.671, "bond_order": 0.72, "charge": -0.91, "hydrogen_bonds_accepted": 0, "angle_from_the_leaving_atom": 120}, {"atoms": "Si2–O3", "group": "OH", "length_ang": 1.686, "bond_order": 0.68, "charge": -0.88, "hydrogen_bonds_accepted": 1, "angle_from_the_leaving_atom": 117}, {"atoms": "Si2–O4", "group": "O(Si)", "length_ang": 1.721, "bond_order": 0.6, "charge": -1.03, "hydrogen_bonds_accepted": 0, "angle_from_the_leaving_atom": 99}, {"atoms": "Si2–O9", "group": "OH₂", "length_ang": 2.118, "bond_order": 0.28, "charge": -0.74, "hydrogen_bonds_accepted": 0, "angle_from_the_leaving_atom": 89}], "imaginary_modes_counted_as_real_per_cm": ["34i"]}, {"point": "saddle 3", "what": "Between the two ends of its descents, Si2–C6 breaks, H25 moves from O3 to O10 and H26 moves from O10 to C6.", "unstable_mode_per_cm": "1204i", "that_mode_mostly_changes": ["C6–H26", "O10–H26"], "free_energy_at_25_C_kJ_per_mol": {"ωB97M-V": 199.3, "PBE0-D3(BJ)": 193.4, "r²SCAN-D4": 180.0, "LC-ωPBE-D3(BJ)": 202.6, "CCSD(T)": 211.1, "ωB97M-V in C-PCM": 205.2}, "energy_without_thermal_terms_by_ωB97M-V_kJ_per_mol": 148.8, "centre": "Si2", "centre's_charge": 1.83, "centre's_neighbours": [{"atoms": "Si2–C6", "group": "CH₃, which leaves", "length_ang": 2.296, "bond_order": 0.37, "charge": -0.96}, {"atoms": "Si2–O1", "group": "OH", "length_ang": 1.667, "bond_order": 0.72, "charge": -0.9, "hydrogen_bonds_accepted": 0, "angle_from_the_leaving_atom": 85}, {"atoms": "Si2–O3", "group": "OH", "length_ang": 1.684, "bond_order": 0.68, "charge": -0.9, "hydrogen_bonds_accepted": 0, "angle_from_the_leaving_atom": 89}, {"atoms": "Si2–O4", "group": "O(Si)", "length_ang": 1.714, "bond_order": 0.6, "charge": -1.04, "hydrogen_bonds_accepted": 0, "angle_from_the_leaving_atom": 178}, {"atoms": "Si2–O8", "group": "OH", "length_ang": 1.686, "bond_order": 0.67, "charge": -0.87, "hydrogen_bonds_accepted": 1, "angle_from_the_leaving_atom": 88}], "other_changing_bonds": [{"atoms": "C6–H26", "length_ang": 1.482, "bond_order": 0.33}, {"atoms": "O10–H26", "length_ang": 1.176, "bond_order": 0.47}]}, {"point": "the products' complex", "molecules": "Si₂H₆O₄ + CH₄ + 3 H₂O", "free_energy_at_25_C_kJ_per_mol": {"ωB97M-V": -76.4, "PBE0-D3(BJ)": -72.5, "r²SCAN-D4": -82.3, "LC-ωPBE-D3(BJ)": -72.1, "CCSD(T)": -76.8, "ωB97M-V in C-PCM": -78.4}, "energy_without_thermal_terms_by_ωB97M-V_kJ_per_mol": -117.7, "centre": "Si2", "centre's_charge": 1.94, "centre's_neighbours": [{"atoms": "Si2–C6", "group": "CH₄, which leaves", "length_ang": 3.841, "bond_order": 0, "charge": -0.67}, {"atoms": "Si2–O1", "group": "OH", "length_ang": 1.628, "bond_order": 0.77, "charge": -0.93, "hydrogen_bonds_accepted": 0}, {"atoms": "Si2–O3", "group": "OH", "length_ang": 1.629, "bond_order": 0.77, "charge": -0.94, "hydrogen_bonds_accepted": 0}, {"atoms": "Si2–O4", "group": "O(Si)", "length_ang": 1.617, "bond_order": 0.73, "charge": -1.02, "hydrogen_bonds_accepted": 0}, {"atoms": "Si2–O8", "group": "OH", "length_ang": 1.653, "bond_order": 0.7, "charge": -0.88, "hydrogen_bonds_accepted": 1}], "imaginary_modes_counted_as_real_per_cm": ["1i"]}], "barrier": {"at_25_C_kJ_per_mol": {"ωB97M-V": 199.3, "PBE0-D3(BJ)": 193.4, "r²SCAN-D4": 180.0, "LC-ωPBE-D3(BJ)": 202.6, "CCSD(T)": 211.1, "ωB97M-V in C-PCM": 205.2}, "range_over_the_methods_kJ_per_mol": 31.1, "that_range_as_percent_of_ωB97M-V's_barrier": 16, "by_ωB97M-V_it_runs": "from the separate reactants to saddle 3", "its_parts_by_ωB97M-V_kJ_per_mol": {"energy_in_a_vacuum": 153.8, "the_continuum": -5.0, "zero_point_energy": 1.0, "thermal_enthalpy": -4.4, "minus_T_times_entropy": 53.9}, "the_same_rise_by_the_structures'_B3LYP-D4_kJ_per_mol": 219.8}, "rates": [{"celsius": 25, "barrier_by_ωB97M-V_kJ_per_mol": 199.3, "log10_of_the_rate_per_second_in_pure_water": {"ωB97M-V": -22.1, "PBE0-D3(BJ)": -21.1, "r²SCAN-D4": -18.7, "LC-ωPBE-D3(BJ)": -22.7, "CCSD(T)": -24.2, "ωB97M-V in C-PCM": -23.2}}, {"celsius": 80, "barrier_by_ωB97M-V_kJ_per_mol": 209.6, "log10_of_the_rate_per_second_in_pure_water": {"ωB97M-V": -18.1, "PBE0-D3(BJ)": -17.3, "r²SCAN-D4": -15.3, "LC-ωPBE-D3(BJ)": -18.6, "CCSD(T)": -19.9, "ωB97M-V in C-PCM": -19.0}}, {"celsius": 160, "barrier_by_ωB97M-V_kJ_per_mol": 224.6, "log10_of_the_rate_per_second_in_pure_water": {"ωB97M-V": -14.1, "PBE0-D3(BJ)": -13.4, "r²SCAN-D4": -11.8, "LC-ωPBE-D3(BJ)": -14.5, "CCSD(T)": -15.6, "ωB97M-V in C-PCM": -14.8}}], "another_path": {"mechanism": "direct: no adduct of the new group was found to lie on the path", "points": ["the reactants' complex", {"point": "saddle 4", "what": "Between the two ends of its descents, Si2–O7 forms, Si2–C6 breaks, H21 moves from O8 to C6, H23 moves from O10 to O8 and H26 moves from O7 to O10.", "unstable_mode_per_cm": "1320i", "that_mode_mostly_changes": ["O8–H21", "C6–H21"], "free_energy_at_25_C_kJ_per_mol": {"ωB97M-V": 204.1, "PBE0-D3(BJ)": 196.8, "r²SCAN-D4": 181.3, "LC-ωPBE-D3(BJ)": 203.5, "CCSD(T)": 216.3, "ωB97M-V in C-PCM": 208.8}, "energy_without_thermal_terms_by_ωB97M-V_kJ_per_mol": 149.5, "centre": "Si2", "centre's_charge": 1.82, "centre's_neighbours": [{"atoms": "Si2–C6", "group": "CH₄, which leaves", "length_ang": 2.08, "bond_order": 0.43, "charge": -0.89}, {"atoms": "Si2–O1", "group": "OH", "length_ang": 1.681, "bond_order": 0.71, "charge": -0.91, "hydrogen_bonds_accepted": 0, "angle_from_the_leaving_atom": 114}, {"atoms": "Si2–O3", "group": "OH", "length_ang": 1.692, "bond_order": 0.68, "charge": -0.87, "hydrogen_bonds_accepted": 1, "angle_from_the_leaving_atom": 129}, {"atoms": "Si2–O4", "group": "O(Si)", "length_ang": 1.712, "bond_order": 0.59, "charge": -1.04, "hydrogen_bonds_accepted": 0, "angle_from_the_leaving_atom": 85}, {"atoms": "Si2–O7", "group": "OH", "length_ang": 1.759, "bond_order": 0.58, "charge": -0.9, "hydrogen_bonds_accepted": 1, "angle_from_the_leaving_atom": 87}], "other_changing_bonds": [{"atoms": "C6–H21", "length_ang": 1.358, "bond_order": 0.43}, {"atoms": "O8–H21", "length_ang": 1.288, "bond_order": 0.36}]}, "the products' complex"], "barrier_at_25_C_kJ_per_mol": {"ωB97M-V": 204.1, "PBE0-D3(BJ)": 196.8, "r²SCAN-D4": 181.3, "LC-ωPBE-D3(BJ)": 203.5, "CCSD(T)": 216.3, "ωB97M-V in C-PCM": 208.8}}, "a_third_path": {"mechanism": "dissociative: the bond breaks before the new group binds", "points": ["the reactants' complex", {"point": "saddle 5", "what": "Between the two ends of its descents, Si2–C6 breaks, H11 moves from O9 to O7, H20 moves from O7 to C6 and H24 moves from O1 to O9.", "unstable_mode_per_cm": "991i", "that_mode_mostly_changes": ["O7–H20", "C6–H20"], "free_energy_at_25_C_kJ_per_mol": {"ωB97M-V": 210.0, "PBE0-D3(BJ)": 197.3, "r²SCAN-D4": 186.3, "LC-ωPBE-D3(BJ)": 207.8, "CCSD(T)": 219.6, "ωB97M-V in C-PCM": 219.3}, "energy_without_thermal_terms_by_ωB97M-V_kJ_per_mol": 175.7, "centre": "Si2", "centre's_charge": 1.85, "centre's_neighbours": [{"atoms": "Si2–C6", "group": "CH₄, which leaves", "length_ang": 2.023, "bond_order": 0.43, "charge": -0.92}, {"atoms": "Si2–O1", "group": "O", "length_ang": 1.566, "bond_order": 1.05, "charge": -1.06, "hydrogen_bonds_accepted": 2, "angle_from_the_leaving_atom": 111}, {"atoms": "Si2–O3", "group": "OH", "length_ang": 1.634, "bond_order": 0.77, "charge": -0.92, "hydrogen_bonds_accepted": 0, "angle_from_the_leaving_atom": 107}, {"atoms": "Si2–O4", "group": "O(Si)", "length_ang": 1.632, "bond_order": 0.71, "charge": -1.02, "hydrogen_bonds_accepted": 0, "angle_from_the_leaving_atom": 98}], "other_changing_bonds": [{"atoms": "C6–H20", "length_ang": 1.295, "bond_order": 0.5}, {"atoms": "O7–H20", "length_ang": 1.41, "bond_order": 0.27}], "other_imaginary_modes_counted_as_real_per_cm": ["14i"]}, {"point": "intermediate 3", "what": "an intermediate with the bond broken and nothing in its place", "molecules": "Si₂H₄O₃ + CH₄ + 4 H₂O", "free_energy_at_25_C_kJ_per_mol": {"ωB97M-V": 142.3, "PBE0-D3(BJ)": 140.2, "r²SCAN-D4": 129.3, "LC-ωPBE-D3(BJ)": 150.4, "CCSD(T)": 147.5, "ωB97M-V in C-PCM": 143.1}, "energy_without_thermal_terms_by_ωB97M-V_kJ_per_mol": 102.6, "centre": "Si2", "centre's_charge": 1.91, "centre's_neighbours": [{"atoms": "Si2–C6", "group": "CH₄, which leaves", "length_ang": 3.119, "bond_order": 0, "charge": -0.67}, {"atoms": "Si2–O1", "group": "OH", "length_ang": 1.586, "bond_order": 0.93, "charge": -0.91, "hydrogen_bonds_accepted": 0, "angle_from_the_leaving_atom": 97}, {"atoms": "Si2–O3", "group": "O", "length_ang": 1.538, "bond_order": 1.22, "charge": -1.03, "hydrogen_bonds_accepted": 2, "angle_from_the_leaving_atom": 95}, {"atoms": "Si2–O4", "group": "O(Si)", "length_ang": 1.585, "bond_order": 0.83, "charge": -0.99, "hydrogen_bonds_accepted": 0, "angle_from_the_leaving_atom": 82}]}, {"point": "held point 1", "what": "No lower saddle was found for this part, in which Si2–O8 forms. In its place this is the structure relaxed with Si2–O8 held apart, from which DFT falls to the bonded side when it's let go.", "force_left_on_that_bond_eV_per_ang": 0.13, "free_energy_at_25_C_kJ_per_mol": {"ωB97M-V": 145.8, "PBE0-D3(BJ)": 146.6, "r²SCAN-D4": 136.1, "LC-ωPBE-D3(BJ)": 153.0, "CCSD(T)": 152.0, "ωB97M-V in C-PCM": 146.2}, "energy_without_thermal_terms_by_ωB97M-V_kJ_per_mol": 111.2, "centre": "Si2", "centre's_charge": 1.89, "centre's_neighbours": [{"atoms": "Si2–C6", "group": "CH₄, which leaves", "length_ang": 3.203, "bond_order": 0, "charge": -0.67}, {"atoms": "Si2–O1", "group": "OH", "length_ang": 1.588, "bond_order": 0.91, "charge": -0.9, "hydrogen_bonds_accepted": 0, "angle_from_the_leaving_atom": 96}, {"atoms": "Si2–O3", "group": "O", "length_ang": 1.533, "bond_order": 1.27, "charge": -1.05, "hydrogen_bonds_accepted": 1, "angle_from_the_leaving_atom": 97}, {"atoms": "Si2–O4", "group": "O(Si)", "length_ang": 1.59, "bond_order": 0.8, "charge": -1.0, "hydrogen_bonds_accepted": 0, "angle_from_the_leaving_atom": 79}, {"atoms": "Si2–O8", "group": "OH₂", "length_ang": 3.366, "bond_order": 0, "charge": -0.79, "hydrogen_bonds_accepted": 1, "angle_from_the_leaving_atom": 157}]}, "the products' complex"], "barrier_at_25_C_kJ_per_mol": {"ωB97M-V": 210.0, "PBE0-D3(BJ)": 197.3, "r²SCAN-D4": 186.3, "LC-ωPBE-D3(BJ)": 207.8, "CCSD(T)": 219.6, "ωB97M-V in C-PCM": 219.3}}, "net_reaction": {"about": "That bond's reaction with the neutral reagent, between separate molecules in the continuum with no explicit water, each at 1 mol/L but for water, which is pure. Against eight measured equilibria, ωB97M-V's net reactions are 28 kJ/mol (109%) too favourable for the four in which HF replaces a borate's OH, and 6 (47%) off on average for the rest.", "smiles": "C[Si](O)(O)O[SiH3] + O >> C + O[Si](O)(O)O[SiH3]", "free_energy_at_25_C_kJ_per_mol": {"ωB97M-V": -99.1, "PBE0-D3(BJ)": -93.6, "r²SCAN-D4": -103.5, "LC-ωPBE-D3(BJ)": -94.5, "CCSD(T)": -100.4, "ωB97M-V in C-PCM": -107.3}, "energy_without_thermal_terms_by_ωB97M-V_kJ_per_mol": -87.7}, "starts_in_the_search": 8218, "series": ["Si–CH₃, with OH or OSiH₃ on the centre, in which what changes is the number of OSiH₃ groups on the centre", "Si(OSiH₃)(OH)₂–CH₃ with each etchant"], "structures_ang": {"the separate cluster": ["C -0.397 -0.706 -1.971", "Si 0.187 -0.639 -0.228", "O 1.637 -1.423 -0.179", "O -0.876 -1.294 0.856", "O 0.368 0.902 0.288", "Si 0.000 2.008 1.450", "H -0.552 -1.749 -2.290", "H -1.351 -0.166 -2.078", "H 0.341 -0.245 -2.646", "H 2.095 -1.509 0.671", "H -1.137 -2.221 0.750", "H 0.542 1.575 2.761", "H 0.614 3.298 1.059", "H -1.471 2.168 1.558"], "the reactants' complex": ["O -0.045 -1.547 0.438", "Si 1.037 -0.937 -0.653", "O 0.237 -0.241 -1.905", "O 1.907 0.179 0.180", "Si 2.225 1.759 0.496", "C 2.179 -2.227 -1.303", "O -2.617 -1.619 -0.329", "O -2.083 0.952 -1.160", "O -0.569 0.042 2.624", "O -1.512 2.159 1.180", "H -0.986 -1.684 0.141", "H -0.595 0.260 -1.707", "H 3.666 2.014 0.257", "H 1.418 2.638 -0.384", "H 1.909 2.051 1.914", "H 2.899 -1.789 -2.013", "H 1.618 -3.019 -1.824", "H 2.747 -2.690 -0.480", "H -2.596 -0.708 -0.709", "H -2.813 -2.202 -1.078", "H -2.590 1.537 -1.742", "H -1.923 1.460 -0.318", "H -0.308 -0.567 1.891", "H 0.258 0.250 3.085", "H -1.174 1.424 1.754", "H -2.289 2.505 1.643"], "saddle 1": ["O 1.160 -0.161 0.272", "Si -0.009 0.896 -0.395", "O -1.624 0.331 -0.520", "O -0.390 1.477 1.243", "Si 0.434 1.588 2.636", "C 0.513 2.601 -0.989", "O -1.669 -2.342 -0.452", "O 0.219 0.120 -2.047", "O -0.194 -2.336 -2.360", "O 0.081 -2.348 1.552", "H 1.639 -0.663 -0.403", "H -2.120 0.600 0.268", "H 0.563 0.279 3.337", "H -0.291 2.509 3.554", "H 1.810 2.130 2.450", "H 0.973 2.619 -1.988", "H 1.216 3.055 -0.271", "H -0.374 3.256 -1.015", "H -1.811 -1.349 -0.466", "H -1.090 -2.474 0.357", "H 0.051 -1.313 -2.284", "H 0.988 0.457 -2.526", "H 0.621 -2.837 -2.194", "H -0.933 -2.456 -1.403", "H -0.272 -2.118 2.425", "H 0.510 -1.520 1.218"], "intermediate 1": ["O 1.220 -0.154 0.286", "Si 0.048 0.892 -0.397", "O -1.579 0.313 -0.510", "O -0.327 1.465 1.249", "Si 0.509 1.556 2.636", "C 0.441 2.628 -1.004", "O -1.643 -2.259 -0.393", "O 0.399 0.091 -1.981", "O -0.107 -2.450 -2.397", "O 0.086 -2.319 1.518", "H 1.738 -0.618 -0.390", "H -2.095 0.624 0.251", "H 0.641 0.241 3.325", "H -0.208 2.469 3.570", "H 1.884 2.099 2.447", "H 0.619 2.703 -2.087", "H 1.345 2.991 -0.486", "H -0.374 3.318 -0.731", "H -1.728 -1.235 -0.457", "H -1.036 -2.394 0.422", "H 0.164 -1.481 -2.288", "H 0.052 0.584 -2.738", "H 0.694 -2.971 -2.235", "H -1.048 -2.487 -1.214", "H -0.253 -2.097 2.399", "H 0.560 -1.506 1.203"], "saddle 2": ["O 1.234 -0.540 0.801", "Si 0.168 0.617 -0.011", "O -1.472 0.184 -0.113", "O -0.130 1.306 1.613", "Si 0.006 2.673 2.472", "C 0.915 2.211 -0.673", "O -1.708 -2.597 -0.247", "O 0.407 -0.323 -1.494", "O -0.895 -2.225 -2.845", "O 0.744 -2.891 0.537", "H 1.306 -0.355 1.752", "H -1.965 0.527 0.647", "H -0.543 2.453 3.838", "H -0.745 3.805 1.859", "H 1.423 3.111 2.620", "H 1.281 2.137 -1.708", "H 1.753 2.537 -0.035", "H 0.159 3.014 -0.639", "H -1.748 -1.621 -0.107", "H -0.234 -2.883 0.232", "H -0.420 -1.471 -2.394", "H 1.278 -0.188 -1.892", "H -1.530 -1.806 -3.445", "H -1.584 -2.655 -1.225", "H 1.261 -3.284 -0.187", "H 1.037 -1.739 0.644"], "intermediate 2": ["O 0.422 -1.092 -2.084", "Si 0.322 0.055 -0.873", "O -0.815 1.291 -1.020", "O 1.659 0.989 -1.422", "Si 2.961 1.802 -0.877", "C 0.928 -0.350 0.845", "O -0.791 -3.708 -0.279", "O -2.017 2.239 1.279", "O -1.439 -1.057 -0.485", "O -2.690 -0.346 1.825", "H 1.200 -0.955 -2.643", "H -0.417 2.094 -1.391", "H 3.967 0.884 -0.280", "H 2.585 2.804 0.157", "H 3.592 2.515 -2.016", "H 1.080 0.589 1.404", "H 1.911 -0.845 0.773", "H 0.262 -0.992 1.434", "H -0.578 -3.950 0.636", "H 0.039 -3.845 -0.764", "H -1.311 2.583 1.848", "H -1.560 1.949 0.453", "H -1.913 -0.817 0.354", "H -1.222 -2.019 -0.400", "H -3.654 -0.442 1.780", "H -2.522 0.627 1.747"], "saddle 3": ["O 1.831 -0.454 2.099", "Si 0.556 -0.320 1.034", "O -0.605 -1.540 1.046", "O -0.355 0.685 2.081", "Si -0.331 2.249 2.539", "C 1.849 -1.626 -0.343", "O -1.632 1.939 -1.327", "O 0.592 0.861 -0.169", "O -1.266 -0.064 -3.117", "O -0.491 -1.951 -1.528", "H 2.582 -0.993 1.816", "H -1.349 -1.310 1.626", "H -1.117 3.102 1.610", "H 1.054 2.790 2.599", "H -0.937 2.360 3.891", "H 2.069 -2.485 0.311", "H 2.672 -0.896 -0.269", "H 1.987 -2.011 -1.374", "H -0.866 1.614 -0.796", "H -1.509 0.698 -2.528", "H -2.074 -0.293 -3.602", "H 1.108 0.639 -0.957", "H -0.803 -1.207 -2.157", "H -2.404 1.826 -0.752", "H -1.077 -1.943 -0.740", "H 0.517 -1.669 -0.993"], "the products' complex": ["O 0.822 -0.510 1.946", "Si 0.579 -0.416 0.339", "O -0.772 -1.175 -0.162", "O 1.842 -1.105 -0.400", "Si 2.489 -2.274 -1.359", "C 0.217 0.098 -3.450", "O -2.909 -0.584 1.374", "O 0.525 1.198 -0.015", "O -0.640 2.938 1.834", "O -1.281 0.687 3.204", "H -3.522 0.054 0.978", "H -2.462 -0.094 2.105", "H 1.416 -3.132 -1.915", "H 3.235 -1.626 -2.462", "H 3.417 -3.096 -0.547", "H 0.122 -0.988 -3.316", "H 0.170 0.343 -4.521", "H 1.180 0.436 -3.041", "H -1.611 -0.974 0.334", "H -0.606 0.603 -2.922", "H -0.169 2.412 1.148", "H 0.316 1.459 -0.926", "H -1.104 1.602 2.862", "H 0.041 3.505 2.227", "H -1.411 0.768 4.161", "H 0.117 -0.130 2.527"], "saddle 4": ["O 1.258 -0.739 -2.209", "Si 0.507 -0.374 -0.750", "O 1.087 0.961 0.113", "O -0.690 0.592 -1.503", "Si -0.718 1.674 -2.722", "C -1.071 -1.645 -0.282", "O 1.531 -1.424 0.221", "O -1.224 -0.207 1.885", "O -0.865 2.393 1.330", "O 1.046 -1.182 2.887", "H 2.054 -1.282 -2.121", "H 1.802 0.753 0.732", "H -1.900 2.556 -2.542", "H 0.501 2.526 -2.749", "H -0.839 1.004 -4.044", "H -0.711 -2.021 -1.260", "H -2.125 -1.402 -0.478", "H -0.965 -2.504 0.397", "H 1.498 -2.368 0.006", "H -0.521 2.934 2.057", "H -1.005 -0.752 0.738", "H -1.179 0.787 1.792", "H -0.427 -0.482 2.423", "H -0.067 2.064 0.845", "H 1.670 -0.554 3.282", "H 1.353 -1.307 1.951"], "saddle 5": ["O 0.865 1.088 -0.436", "Si -0.472 0.325 -0.147", "O -0.936 -0.893 -1.133", "O -1.784 1.288 -0.031", "Si -3.424 1.376 -0.169", "C -0.489 -0.415 1.735", "O 1.573 -1.841 0.758", "O 0.821 -2.935 -1.645", "O 3.238 0.105 0.000", "O 0.924 3.732 -0.798", "H 2.314 -1.211 0.529", "H -0.307 -1.604 -1.393", "H -3.839 2.734 0.247", "H -3.831 1.135 -1.574", "H -4.060 0.364 0.709", "H -1.507 -0.830 1.733", "H -0.455 0.607 2.144", "H 0.039 -0.979 2.529", "H 1.392 -2.351 -0.068", "H 0.476 -1.043 1.142", "H 1.439 -2.868 -2.391", "H 0.438 -3.824 -1.704", "H 3.655 0.586 0.730", "H 2.366 0.579 -0.178", "H 0.684 4.126 0.054", "H 0.881 2.747 -0.642"], "intermediate 3": ["O 0.966 0.618 -1.746", "Si 0.148 -0.643 -1.243", "O -1.251 -0.581 -0.605", "O 0.901 -1.993 -1.588", "Si 1.039 -3.652 -1.447", "C 1.651 -0.992 1.467", "O 0.180 2.743 1.525", "O -1.511 0.610 1.873", "O -0.113 2.846 -1.181", "O -2.647 1.727 -1.327", "H -0.198 3.497 2.003", "H -1.175 -0.013 2.534", "H 0.922 -4.217 -2.808", "H 2.366 -3.933 -0.864", "H -0.042 -4.149 -0.569", "H 1.825 -0.699 2.513", "H 0.729 -1.589 1.419", "H 2.500 -1.580 1.093", "H -0.431 1.985 1.714", "H 1.556 -0.064 0.879", "H -3.225 2.002 -0.599", "H -1.439 0.130 1.013", "H 0.020 2.908 -0.199", "H 0.562 1.557 -1.545", "H -1.069 2.616 -1.276", "H -2.266 0.865 -1.037"], "held point 1": ["O 1.333 1.715 -0.359", "Si 0.176 0.784 -0.920", "O -0.123 0.590 -2.411", "O -0.604 0.018 0.234", "Si -1.713 -1.125 0.721", "C -2.203 2.837 -0.299", "O 1.752 -1.369 1.961", "O 1.941 -2.074 -0.705", "O 2.011 1.320 2.079", "O 0.062 -2.153 -2.733", "H 1.586 1.632 0.634", "H 1.933 0.328 2.123", "H -2.951 -0.953 -0.069", "H -1.137 -2.467 0.500", "H -1.969 -0.888 2.156", "H -1.148 3.100 -0.121", "H -2.759 3.763 -0.505", "H -2.611 2.343 0.593", "H 1.806 -1.631 1.011", "H 2.452 -1.874 2.403", "H 1.268 -2.198 -1.418", "H 2.741 -1.772 -1.160", "H 1.367 1.661 2.719", "H -2.302 2.168 -1.167", "H -0.783 -2.570 -2.508", "H -0.127 -1.185 -2.759"]}, "run_times": ["search by a learned potential (OrbMol-v2) plus a model of solvation (26 atoms): 838 s on 32 vCPUs (AMD EPYC).", "convergence of saddles, with the descents to their ends, by B3LYP-D4 in C-PCM water, in PySCF, 8 runs (26 atoms): 165 to 1,482 s each on 8 vCPUs (AMD EPYC).", "relaxation of the lowest candidates by B3LYP-D4 in C-PCM water, in PySCF, 5 runs (26 atoms): 183 to 696 s each on 8 vCPUs (AMD EPYC, Intel Xeon).", "vibrations by B3LYP-D4 in C-PCM water, in PySCF, 11 runs (26 atoms): 481 to 827 s each on 16 vCPUs (AMD EPYC, Intel Xeon).", "def2-TZVPD single points in PySCF, in four functionals in SMD water, and in ωB97M-V also in C-PCM and a vacuum, 16 runs (3 to 26 atoms): 18 to 907 s each on 4 vCPUs (AMD EPYC).", "search by a learned potential (OrbMol-v2) plus a model of solvation, 3 runs (12 to 14 atoms): 74 to 287 s each on 16 vCPUs (AMD EPYC, Intel Xeon).", "relaxation of the lowest candidates by B3LYP-D4 in C-PCM water, in PySCF, 5 runs (3 to 14 atoms): 17 to 195 s each on 4 vCPUs (AMD EPYC).", "vibrations by B3LYP-D4 in C-PCM water, in PySCF, 5 runs (3 to 14 atoms): 7 to 393 s each on 4 vCPUs (AMD EPYC, Intel Xeon).", "search by a learned potential (OrbMol-v2) plus a model of solvation, 2 runs (3 to 5 atoms): 10 to 12 s each on 4 vCPUs (AMD EPYC)."]}